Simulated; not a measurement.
{"formula": "V5Ge3C", "space_group": "P6_3/mcm", "property": "electric field gradients and quadrupole couplings", "method": {"name": "r²SCAN", "program": "dft", "known_error": "In our tests on 74 crystals, none a known magnet or with a U, 83 quadrupole couplings lay typically 10% from the measured ones, but small ones can be far off, and in four salts with nearly degenerate d orbitals Fe's Mössbauer splittings were mostly 1.6 to 3 times too large."}, "notes": ["The gradients are for atoms at rest. Vzz is the tensor's principal value of largest size. A coupling is the size of eQVzz/h, for the isotope's tabulated quadrupole moment Q (Stone, IAEA, INDC(NDS)-0833, 2021). A site's number counts its element's sites in the structure's order."], "caution": "Some of these results are doubtful; see the notes after them.", "values": {"sites": {"V1": {"Vzz_1e21_V_per_m2": -3.37, "asymmetry": 0.01, "Vzz_axis": "along c (towards a neighbouring V)", "isotope": "51V", "quadrupole_coupling_size_MHz": 4.24, "highest_NQR_line_MHz": 0.909}, "V2": {"Vzz_1e21_V_per_m2": 1.61, "asymmetry": 0.78, "isotope": "51V", "quadrupole_coupling_size_MHz": 2.03, "highest_NQR_line_MHz": 0.406}, "Ge": {"Vzz_1e21_V_per_m2": -10.9, "asymmetry": 0.95, "isotope": "73Ge", "quadrupole_coupling_size_MHz": 51.5, "highest_NQR_line_MHz": 7.91}, "C": {"Vzz_1e21_V_per_m2": -0.11, "asymmetry": 0.61}}}, "structure": {"cell": {"a": 7.216, "c": 5.069}, "sites": [["V", "4d", "1/3", "2/3", 0], ["V", "6g", 0.2252, 0, 0.25], ["Ge", "6g", 0.5942, 0, 0.25], ["C", "2b", 0, 0, 0]], "relaxed_in": "r²SCAN", "starting_structure": "a calculated one from the Open Quantum Materials Database"}, "ground_state": {"method": "r²SCAN", "program": "dft", "energy_above_hull_meV_per_atom": 21, "magnetic_order": "antiferromagnetic"}, "notes_on_the_results": {"notes": ["By Löwdin's projections, V1's d orbitals hold 4.08 electrons, and dxy + dx²−y² − (dxz + dyz)/2 − dz² is −0.05, with z along the axis of Vzz; V2's d orbitals hold 3.97 electrons, and dxy + dx²−y² − (dxz + dyz)/2 − dz² is +0.07, with z along the axis of Vzz. These counts move charge from anions to cations, so they compare only between sites with like neighbours, and to about 0.03 electron. A positive imbalance makes Vzz more positive, but uneven p orbitals, which aren't counted, often outweigh it.", "At Ge and C, a coarser mesh of k-points may change the gradient by up to a quarter, or by 0.04 × 10²¹ V/m² where it is small.", "The gradients are those of the magnetic state, whose order, uneven filling of the orbitals or slight distortion can give a site a gradient or an asymmetry that the structure's symmetry forbids. Where it makes a site's atoms differ, the largest is given. Vzz runs from ±1.45 to 1.61 at V2. An NQR line leaves out the hyperfine field of that order, which would split it.", "Where the asymmetry is near 1, Vzz's sign and axis say little.", "The remaining notes are on the crystal's structure and ground state.", "DFT often gives a metal weak moments that the real one lacks, so this one's may not be real."]}, "run_times": {"this_property": ["r²SCAN single point with electric field gradients, 2 runs (18 atoms, spin-polarised): 7.7 min (420 k-points) and 10 min (864 k-points) on 16 vCPUs (AMD EPYC).", "r²SCAN single point (18 atoms, 420 k-points, spin-polarised): 10 min on 16 vCPUs (Intel Xeon).", "Together these used 7.5 vCPU-hours."]}}